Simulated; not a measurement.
{"property": "core-level binding energies and their shifts (XPS)", "surface": "bare Si(100), with buckled dimers (p(2×2))", "species": "ZrCl4 (zirconium tetrachloride), after a reaction on the surface. It is split into Cl2Zr (bonded to the surface's Si) and 2 × Cl (bonded to the surface's Si). Within the adsorbate 2 Zr–Cl bonds opened.", "structure_from": "r²SCAN+rVV10 in our DFT code relaxed it, after a search with a learned potential. That search was for the whole adsorbate and met this product on the way, so other products may lie lower, and the barrier to it wasn't calculated. In that functional it lies at -2.55 eV from the clean slab and the free adsorbate.", "series": ["Core levels of the products of the adsorption of compounds of Zr on bare Si(100), with buckled dimers (p(2×2)), changing the ligands", "Core levels of the products of the adsorption of the compounds MCl4 on bare Si(100), with buckled dimers (p(2×2)), changing the central atom M", "Core levels of the products of the adsorption of ZrCl4 on the bare (100) faces of group IV, changing the crystal", "Core levels of the products of the adsorption of ZrCl4 on Si(100), changing how the surface is ended"], "slab": "The slab was cut from the bulk crystal, with 7 atomic layers and an H-capped back. The lowest 2 layers and their H are held. Here its cell has 56 Si, 16 H, Zr and 4 Cl in all, on 1.18 nm², which makes 0.85 of the added species per nm². The p(2×2) buckling stands in for the real face's closely related c(4×2).", "definition": "A binding energy is the energy that takes one electron out of that atom's core shell, with the other electrons relaxed and the nuclei held, as in the main line of an X-ray photoelectron spectrum (XPS). It counts from the clean face's vacuum level, with the substrate's own lines held where they are on the clean face, as spectra are aligned in practice. A measured spectrum counts from the sample's Fermi level, and so lies several eV lower, so it's the distances between the lines here, the substrate's included, that compare with one. A shift is this line less the other, so that a positive one is a higher binding energy. Its initial-state part is the change in the depth of the shell's Kohn–Sham level without a hole, and its final-state part is the rest, which is negative where the hole is better screened. Satellites, multiplets and vibrations are left out.", "method": "Plane-wave PAW DFT in VASP 6.6.1, in r²SCAN, HSE06 and PBEsol, all on that one structure, with a cutoff of 450 eV, real-space projectors, Gaussian smearing of 0.05 eV, a shifted 2×2 mesh, and the Coulomb kernel cut off across the vacuum. The PAW files are Si_GW, H, Zr_sv and Cl_GW. Each energy is the difference of two self-consistent total energies, with and without the hole (ΔSCF). The hole is spherical and has no spin, and the rest of the core is frozen. The runs have no spin. The electron leaves the slab. Our own classical correction turns the thin slab, with a hole in every cell, into a thick solid with one hole. It treats the hole as a charge in a layered dielectric (after Komsa and Pasquarello, Phys. Rev. Lett. 110, 095505, 2013), whose permittivity is the slab's own answer to a field in r²SCAN. With a hole the bands' fillings are held, with few or no empty bands, so VASP's warnings of too few bands and of their order are expected. The energy is minimised until a step gains under 3 meV, or for at most 16 steps (twice, if those still gain over 30), in PBEsol from the ground state's orbitals, and then in each other functional from the last one's. That aims at the state which grows out of the ground state, though where the hole pulls an empty level down, electrons can drift into it. HSE06 took one point of that mesh, plus r²SCAN's change from there to the whole mesh. Charges are Bader's, from critic2, and count the hole's own. They're only a rough guide to a shift, since a hole makes its atom's basin swell, and the border between two atoms of one element moves easily. So a species' gain of Bader electrons overstates what the hole draws from the slab, most of all where its atom is bonded to the surface. A bond here is a distance within about 0.4 Å of the sum of two covalent radii.", "scale": "The calculation gives only differences, so each functional is made to match one measured line of each element, which no shift depends on: Zr 3d5/2 at 178.8 eV from the Fermi level in zirconium (as given by the X-Ray Data Booklet), with HSE06 made to match r²SCAN on ZrCl4 gas instead; Cl 2p3/2 at 207.39 eV in HCl gas (as given by Beach, 1985); Si 2p3/2 at 107.1 eV in SiH4 gas (our estimate from the 107.3 eV that Ozaki et al., 2016 give for Si 2p, which we take for the doublet's centre). ", "known_errors": "Our lab check was on bare and ended faces of Si, Ge, diamond and SiC, small organic molecules on Si and Ge, and bare III–V faces. r²SCAN missed 31 measured shifts between two lines of one element in one sample by 0.12 eV on average, or 25% of their mean size (HSE06 by 0.12 eV and PBEsol by 0.14 eV), and by 0.6 at most, and had the right sign in 24 of the 25 of 0.2 eV or more. It missed 6 distances between lines of unlike elements by 0.17 eV on average, or 0.06% (HSE06 by 0.16 eV and PBEsol by 0.24 eV), and by 0.3 at most. In a change of those from one species or surface to another it missed by 0.23 eV, or 25% of the changes' mean size. That met our own marks. It had no case like this one, with such a species on this sort of substrate, so these values' errors may be larger. A transition metal's own line in a compound is less sure: r²SCAN missed 6 measured shifts of Ti, Cr, Fe and Co between gases by 0.45 eV on average, or 18% (HSE06 by 0.30 eV). The scale of Zr is set in a metallic crystal, and carries over to other materials less well. On such scales r²SCAN's binding energies of gases were off from measurements by -0.1 to +0.1 eV for Sn, -1.2 to -0.3 eV for Ti, -1.1 to -0.3 eV for Cr, +0.3 to +0.4 eV for Fe and +0.2 to +0.9 eV for Co (at most 0.3%), and no other element was tested. A distance between such a line and another element's has that error too, and shifts between like compounds should be surer. On the molecules by which we chose the PAW files, r²SCAN's shifts differed on average from those of all-electron PySCF, whose whole core relaxes, by 0.05 eV for Zr (2%; 4 molecules; 0.05 eV in the final-state part alone), 0.09 eV for Cl (3%; 7 molecules; 0.03 eV in the final-state part alone) and 0.18 eV for Si (7%; 6 molecules; 0.11 eV in the final-state part alone). In tests on a few insulators and semiconductors, a line moved by 0.03 eV on average and 0.16 at most with the holes twice as far apart, at the same coverage (21 holes, in PBEsol); by 0.03 eV on average and 0.10 at most with a thicker slab (9 holes, in PBEsol); by 0.01 eV on average and 0.08 at most with a finer k-mesh (15 holes, in PBEsol); by 0.03 eV on average and 0.13 at most with a cutoff of 600 eV and exact projectors (9 holes, in r²SCAN). No shift of a surface species from a free molecule was checked against measurements, and such a one also has the error of the face's vacuum level. The lines are for this coverage, and include the field of the species in the other cells. In three PBEsol tests outside metals, a quarter of the coverage moved a line by 0.14 to 0.37 eV, or 14 to 27% of the species' change to the vacuum level. A line also depends on its structure: bonds 0.02 Å shorter moved one molecule's Hf 4f by 0.22 eV.", "substrate": {"about": "Its own lines are of a hole on one atom near the clean slab's middle, which is only 4 Å under its outermost atoms, moved by their initial-state shifts to the mean of that element's atoms there.", "binding_energy_eV": {"Si 2p3/2": {"r²SCAN": 104.24, "HSE06": 104.29, "PBEsol": 104.34}}, "standard_deviation_of_those_atoms'_levels_in_r²SCAN_eV": {"Si": 0.17}, "electronic_permittivity_in_the_slab's_middle_in_r²SCAN": 12.3, "change_of_the_vacuum_level_from_the_clean_face's_in_r²SCAN_eV": 0.29}, "lines": [{"line": "Zr 3d5/2", "atom": "Zr1", "which_is": "Zr in Cl2Zr, bonded to 2 Cl, and to 3 Si of the surface", "atoms_like_it_with_itself": 1, "bond_lengths_ang": {"Cl": [2.32, 2.33], "surface Si": [2.63, 2.66, 2.98]}, "height_over_the_clean_face's_outermost_heavy_atom_ang": 1.4, "doubt": "Its energy was slow to settle, probably as electrons drifted into a level that the hole pulls down. So every functional's value may include some or all of that transfer, and a measured line may be split, or lie higher. ", "binding_energy_eV": {"r²SCAN": 185.7, "HSE06": 185.61, "PBEsol": 185.38}, "shifts": [{"from": "free ZrCl4's Zr bonded to 4 Cl", "eV": {"r²SCAN": -3.65, "HSE06": -3.74, "PBEsol": -3.57}, "initial-state_part_in_r²SCAN_eV": -0.95, "final-state_part_in_r²SCAN_eV": -2.7}], "in_r²SCAN": {"bader_charge_without_and_with_the_hole_e": [1.88, 1.54], "species'_gain_of_bader_electrons_with_the_hole": 0.95, "correction_for_the_hole's_images_already_included_eV": 2.51}}, {"line": "Cl 2p3/2", "atom": "Cl2", "which_is": "Cl, bonded to Si of the surface", "atoms_like_it_with_itself": 2, "bond_lengths_ang": {"surface Si": [2.07]}, "height_over_the_clean_face's_outermost_heavy_atom_ang": 1.6, "binding_energy_eV": {"r²SCAN": 203.91, "HSE06": 203.84, "PBEsol": 203.85}, "shifts": [{"from": "free ZrCl4's Cl bonded to Zr", "eV": {"r²SCAN": -2.09, "HSE06": -2.18, "PBEsol": -2.16}, "initial-state_part_in_r²SCAN_eV": -0.36, "final-state_part_in_r²SCAN_eV": -1.73}], "in_r²SCAN": {"bader_charge_without_and_with_the_hole_e": [-0.76, -0.03], "species'_gain_of_bader_electrons_with_the_hole": 0.19, "range_of_the_like_atoms'_initial-state_shifts_from_this_one_eV": [0.0, 0.08], "correction_for_the_hole's_images_already_included_eV": 2.61}}, {"line": "Cl 2p3/2", "atom": "Cl3", "which_is": "Cl in Cl2Zr, bonded to Zr", "atoms_like_it_with_itself": 2, "bond_lengths_ang": {"Zr": [2.32]}, "height_over_the_clean_face's_outermost_heavy_atom_ang": 3.3, "binding_energy_eV": {"r²SCAN": 203.87, "HSE06": 203.86, "PBEsol": 203.85}, "shifts": [{"from": "free ZrCl4's Cl bonded to Zr", "eV": {"r²SCAN": -2.13, "HSE06": -2.17, "PBEsol": -2.16}, "initial-state_part_in_r²SCAN_eV": -0.4, "final-state_part_in_r²SCAN_eV": -1.73}], "in_r²SCAN": {"bader_charge_without_and_with_the_hole_e": [-0.58, 0.09], "species'_gain_of_bader_electrons_with_the_hole": 0.45, "range_of_the_like_atoms'_initial-state_shifts_from_this_one_eV": [0.0, 0.28], "correction_for_the_hole's_images_already_included_eV": 2.91}}, {"line": "Si 2p3/2", "atom": "Si4", "which_is": "surface Si bonded to 4 Si, and to Zr of the species", "atoms_like_it_with_itself": 1, "bond_lengths_ang": {"Si": [2.32, 2.39, 2.42, 2.43], "species Zr": [2.98]}, "height_over_the_clean_face's_outermost_heavy_atom_ang": -1.5, "binding_energy_eV": {"r²SCAN": 104.27, "HSE06": 104.32, "PBEsol": 104.37}, "shifts": [{"from": "the substrate's own line", "eV": {"r²SCAN": 0.02, "HSE06": 0.03, "PBEsol": 0.03}, "initial-state_part_in_r²SCAN_eV": 0.04, "final-state_part_in_r²SCAN_eV": -0.02}], "in_r²SCAN": {"bader_charge_without_and_with_the_hole_e": [-0.28, -1.43], "correction_for_the_hole's_images_already_included_eV": 2.4}}, {"line": "Si 2p3/2", "atom": "Si5", "which_is": "surface Si bonded to 3 Si, and to Zr of the species", "atoms_like_it_with_itself": 2, "bond_lengths_ang": {"Si": [2.37, 2.42, 2.43], "species Zr": [2.66]}, "height_over_the_clean_face's_outermost_heavy_atom_ang": -0.2, "binding_energy_eV": {"r²SCAN": 103.92, "HSE06": 104.0, "PBEsol": 104.06}, "shifts": [{"from": "the substrate's own line", "eV": {"r²SCAN": -0.32, "HSE06": -0.29, "PBEsol": -0.28}, "initial-state_part_in_r²SCAN_eV": -0.32, "final-state_part_in_r²SCAN_eV": 0.0}], "in_r²SCAN": {"bader_charge_without_and_with_the_hole_e": [-0.28, -1.29], "range_of_the_like_atoms'_initial-state_shifts_from_this_one_eV": [0.0, 0.09], "correction_for_the_hole's_images_already_included_eV": 2.43}}, {"line": "Si 2p3/2", "atom": "Si6", "which_is": "surface Si bonded to 3 Si, and to Cl of the species", "atoms_like_it_with_itself": 2, "bond_lengths_ang": {"Si": [2.35, 2.35, 2.43], "species Cl": [2.07]}, "height_over_the_clean_face's_outermost_heavy_atom_ang": -0.3, "binding_energy_eV": {"r²SCAN": 105.09, "HSE06": 105.15, "PBEsol": 105.1}, "shifts": [{"from": "the substrate's own line", "eV": {"r²SCAN": 0.84, "HSE06": 0.85, "PBEsol": 0.76}, "initial-state_part_in_r²SCAN_eV": 0.66, "final-state_part_in_r²SCAN_eV": 0.18}], "in_r²SCAN": {"bader_charge_without_and_with_the_hole_e": [0.64, -0.5], "range_of_the_like_atoms'_initial-state_shifts_from_this_one_eV": [0.0, 0.18], "correction_for_the_hole's_images_already_included_eV": 2.43}}], "agreement_of_the_functionals": {"shifts_whose_sign_they_agree_on": 5, "shifts_whose_sign_they_disagree_on": 0, "other_shifts_within_0.1_eV_of_zero_in_one_or_more": 1, "their_mean_span": "0.07 eV, or 5% of the shifts' mean size"}, "clean_face's_top_atoms'_binding_energies_in_r²SCAN_eV": ["Si bonded to 3 Si, 0.0 Å deep: 103.74", "Si bonded to 4 Si, 1.5 Å deep: 104.27", "Si bonded to 3 Si, 0.7 Å deep: 104.46"], "structure": {"about": "In Å, with z along the outward normal. The atoms with lines are numbered, and the rest of the species and the slab's nearest atoms follow.", "cell_ang": [[10.872, 0.0, 0.0], [0.0, 10.872, 0.0], [0.0, 0.0, 23.0]], "atoms": ["Zr1 0.00 0.00 0.00", "Cl2 1.52 -4.25 0.14", "Cl3 0.99 -0.98 1.85", "Si4 0.18 -0.12 -2.98", "Si5 1.90 0.91 -1.62", "Si6 0.94 -3.62 -1.75", "Cl -1.79 1.43 0.44", "Cl 4.29 -1.41 0.15", "Si 3.59 -0.83 -1.72", "Si 1.45 -1.40 -4.44", "Si 2.73 -2.66 -2.93", "Si -0.07 -5.39 -2.92", "Si 2.90 2.67 -2.87", "Si -1.29 1.36 -4.14", "Si -0.78 -1.91 -1.64", "Si -1.27 -4.08 -4.43", "Si 4.09 1.38 -4.42"]}, "run_times": ["the ground state of a slab in VASP, in PBEsol and then r²SCAN, with its answer to a field (77 atoms): 331 s on 16 vCPUs (AMD EPYC).", "the ground state of a slab in VASP, in PBEsol and then r²SCAN and then HSE06 (77 atoms): 526 s on 16 vCPUs (AMD EPYC).", "a core hole of a slab in VASP, in PBEsol and then r²SCAN, 6 runs (77 atoms): 180 to 263 s each on 16 vCPUs (AMD EPYC, Intel Xeon).", "a core hole of a slab in VASP, in PBEsol and then r²SCAN and then HSE06, 6 runs (77 atoms): 285 to 699 s each on 16 vCPUs (AMD EPYC, Intel Xeon)."]}